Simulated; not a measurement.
{"formula": "BaCaAg2As2", "space_group": "P-3m1", "property": "refractive index and optical absorption", "method": {"name": "r²SCAN+rVV10 by independent particles, moved to HSE06's gap, without excitons, local fields, phonons or spin–orbit coupling", "program": "dft", "known_error": "In our tests on 54 crystals with direct gaps over 1.2 eV, it missed the refractive index measured below the gap by 3% on average, while Abbe numbers were about a quarter too high, and absorption near the edge was often only half the measured."}, "notes": ["The onsets share the error of HSE06's gap. In our tests on 80 compounds of Cu or Ag, HSE06 missed the measured gap by 0.35 eV on average, and was usually too narrow."], "caution": "Some of these results are doubtful; see the notes after them.", "structure": {"cell": {"a": 4.533, "c": 8.227}, "sites": [["Ba", "1a", 0, 0, 0], ["Ca", "1b", 0, 0, 0.5], ["Ag", "2d", "1/3", "2/3", 0.2897], ["As", "2d", "1/3", "2/3", 0.7307]], "relaxed_in": "r²SCAN+rVV10", "starting_structure": "a calculated one from the Alexandria database"}, "values": {"refractive_index_at_long_wavelengths": 3.57, "electronic_permittivity": 12.7, "refractive_index_at_589_nm": 4.12, "refractive_index_at_589_nm_by_polarisation": {"across c": 4.2, "along c": 3.96}, "birefringence_at_long_wavelengths": 0.554, "birefringence_at_589_nm": 0.237, "abbe_number": null, "onset_of_direct_absorption_at_1_per_μm_eV": 0.61, "onset_above_band_gap_eV": 0.03, "onset_of_direct_absorption_at_10_per_μm_eV": 1.78, "direct_absorption_at_589_nm_per_μm": 22, "efficiency_of_an_ideal_solar_cell_0.5_μm_thick_by_direct_absorption_percent": 17.4}, "ground_state": {"method": "r²SCAN+rVV10", "program": "dft", "energy_above_hull_meV_per_atom": 18, "magnetic_order": "none"}, "notes_on_the_results": {"notes": ["Every transition is moved up by 0.27 eV, which makes the least direct gap 0.58 eV, as in HSE06. That is also its band gap.", "The transition across r²SCAN+rVV10's least direct gap, at Γ, is allowed: its Kane energy 2|p|²/m is 7.46 eV, as a mean over polarisations (11 across c and 0.00 along c). That is summed over the 2 transitions within about 0.03 eV of the lowest.", "Some polarisation reaches 1 per μm at 0.60 eV, and at 1.75 eV all of them do, a spread of 1.15 eV. By axis, it is first reached at 0.60 eV across c and 1.75 eV along c.", "Up to 8 eV, the mean ε₂, smoothed, has a peak of 18 at 2.8 eV.", "Light of 589 nm lies above the direct gap, so the index there is the real part of a complex one, which we haven't tested and which can change fast with the wavelength. The mean index rises by 0.3027 from 656 to 486 nm, for an Abbe number of 10.3, which doesn't count, since the crystal absorbs at or near those wavelengths.", "Sunlight (AM1.5G) offers 63.2 mA/cm² above the band gap of 0.58 eV, of which a film 500 nm thick on a mirror, with no reflection at its front, absorbs 60.6. With only the radiative loss of a perfect absorber with that gap, a film's efficiency would be 17.4%.", "The remaining notes are on the crystal's structure and ground state.", "In r²SCAN+rVV10, a gap as narrow as this crystal's is often half the real one, or less."]}, "run_times": {"this_property": ["HSE06 single point with band energies (6 atoms, 144 k-points, bands at 2 k-points): 29 s on 16 vCPUs (AMD EPYC).", "r²SCAN+rVV10 single point with independent-particle optics, 2 runs (6 atoms, 243 k-points): 17 s (1 k-point for the optics, 19 empty bands) and 5.0 min (38 empty bands) on 4 vCPUs (AMD EPYC).", "Together these used 29 vCPU-minutes."]}}